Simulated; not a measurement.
{"material": "amorphous Ge₂₄Ga₁₂Te₆₄", "family": "selector and phase-change alloys", "design": {"base": "Te", "second": "Ga", "second_percent": 12, "third": "Ge", "third_percent": 24, "fourth": null, "fourth_percent": 0}, "nominal_atomic_percent": {"Ga": 12.0, "Ge": 24.0, "Te": 64.0}, "method": "A learned potential (a NEP) cooled 6 melts of about 100 atoms (starting temperature 1200 K) at 0.7 K/ps, under 0.3 GPa, and another, PET-MAD, annealed them. r²SCAN+rVV10 then relaxed each glass's atoms and volume at 0 K. The melts were cooled under a load, which was chosen to bring six trial glasses near their measured densities. So fast a quench leaves more disorder than a real glass has, and the composition may really crystallise or unmix. The cells were relaxed in r²SCAN+rVV10 at one k-point, without spin, first by VASP and then more tightly by our DFT code, which moved a cell's atoms by up to 0.32 Å. The density, the neighbours, the spectrum and HSE06's levels are our DFT code's, of the cells as it left them. The moduli, the formation energy and any dielectric constant are VASP's, of the cells as VASP had left them. A cell counts as relaxed if no force is over 0.15 eV/Å. A learned potential proposes how the ions follow a strain or a field, and directions in which it slides are pinned. That can leave one cell's modulus a fifth too high. The moduli are Voigt's averages, an upper bound. Neighbours are counted within 0.4 Å of the sum of their covalent radii but not across four-membered rings, and their means are over the atoms. The mean bond length averages each kind of bond's median. The formation energy is from the elements' crystals and molecules, whose runs had their own cutoff and k-meshes, with no correction. The electrons' responses are plain r²SCAN's. The spectrum is our DFT code's, of independent electrons on a 2×2×2 mesh, with the empty bands raised by HSE06's shift. Tauc's line is fitted where α is 100,000 to 400,000 per cm. The index is at 1550 nm, from that spectrum alone. The index leaves out the defects' absorption, below the Tauc gap or under 0.25 eV in r²SCAN. A nearly gapless cell's index can be a fifth from the others'. The gap between a cell's HSE06 levels is left out where its gap at Γ in r²SCAN+rVV10 is under 0.25 eV, as such a cell may have a lower state with spin. In plain r²SCAN the mean gap of the cells whose HSE06 gaps are given is 0.47 eV at Γ, but 0.34 eV on the spectrum's mesh, so a gap at Γ can overstate a cell's band gap.", "check_against_measurements": {"summary": "Against measurements on chalcogenide films and glasses, this method's mean error, and its root-mean-square error in a change, were: density 3% low and 4% (32 cases, and 1 with no value); Young's modulus 14% low and 20% (32 cases); index 7% high and 11% (18 cases); dielectric constant κ 4% high and 24% (8 cases, and 2 with no value); Tauc gap 22% low and 29% (27 cases). Over amorphous materials of all sorts, they were 1% high and 2% for 50 bond lengths, and 1% high and 13% for 53 coordination numbers. Between like materials the Tauc gap did no better than predicting no change. There were too few cases to judge dielectric constant κ. No formation energy or thermal conductivity was compared. The check didn't have our DFT code's relaxation, spectra and levels, so the errors with those are untested.", "properties": {"density": {"bar": "met", "least_change_taken_as_resolved": "10%"}, "Young's modulus": {"bar": "missed, with an error in a change of 20%, against a bar of 13% and 44% for predicting no change", "least_change_taken_as_resolved": "22%"}, "refractive index": {"bar": "missed, with an error in a change of 11%, against a bar of 3.5% and 22% for predicting no change", "least_change_taken_as_resolved": "13%"}, "mean bond length": {"bar": "missed, with an error in a change of 2.7% among films, against a bar of 2% and 22% for predicting no change", "least_change_taken_as_resolved": "4%"}, "mean coordination number": {"bar": "missed, with an error in a change of 13% (15% among films), against a bar of 10% and 69% for predicting no change", "least_change_taken_as_resolved": "17%"}}, "failed": {"Tauc gap, between like materials": "an error in a change of 29%, against a bar of 9% and 24% for predicting no change"}}, "density_g_per_cm3": {"mean": 5.405, "standard_error": 0.025, "cells": 6}, "youngs_modulus_gpa": null, "refractive_index": {"mean": 4.093, "standard_error": 0.058, "cells": 6}, "static_dielectric_constant": {"mean": 22.667, "standard_error": 1.032, "cells": 3}, "tauc_gap_ev": {"mean": 0.596, "standard_error": 0.057, "cells": 6}, "mean_coordination": {"mean": 2.88, "standard_error": 0.021, "cells": 6}, "mean_bond_length_angstrom": {"mean": 2.677, "standard_error": 0.004, "cells": 6}, "formation_energy_ev_per_atom": {"mean": -0.049, "standard_error": 0.003, "cells": 6}, "reuss_lower_bound_on_youngs_modulus_gpa": null, "neighbours": {"Ga": {"Ge": {"number": 0.028, "median_distance_angstrom": 2.469}, "Te": {"number": 3.972, "median_distance_angstrom": 2.642}}, "Ge": {"Ge": {"number": 0.25, "median_distance_angstrom": 2.536}, "Te": {"number": 3.312, "median_distance_angstrom": 2.674}}, "Te": {"Ga": {"number": 0.745, "median_distance_angstrom": 2.642}, "Ge": {"number": 1.242, "median_distance_angstrom": 2.674}, "Te": {"number": 0.422, "median_distance_angstrom": 2.856}}}, "spectrum": {"note": "Near and below the gap it includes the defect states that so fast a quench leaves. There one cell's transition can dominate, and so coarse a mesh can exaggerate it. Points that those lowest transitions dominate are left out.", "photon_energy_ev": [0.1, 1.1, 1.6, 2.1, 2.6, 3.1, 3.6], "epsilon_2": [0.0, 5.641, 9.301, 11.477, 12.533, 12.978, 12.785]}, "each_cells_hse06_gap_between_levels_at_gamma_ev": [0.829, 0.981, null, 0.674, 0.47, 0.751], "hse06_shift_of_the_spectrum_ev": 0.312, "each_cells_refractive_index": [4.167, 3.978, 4.004, 4.28, 3.97, 4.209], "notes_on_the_results": {"why_null": "Values of youngs_modulus_gpa and reuss_lower_bound_on_youngs_modulus_gpa that aren't known to be sound are left out.", "remarks": ["Cell 3 gave no response to a field. As VASP had left it, its gap in r²SCAN is under 0.25 eV, which is too narrow for a finite field.", "HSE06's highest filled and lowest empty levels at Γ may be a defect's.", "HSE06's shift is how much further apart it puts the six levels on each side of the gap, on average, than r²SCAN does.", "Tauc's line is fitted to the cells' mean r²SCAN spectrum of independent electrons, raised by HSE06's shift, where α is 100,000 to 400,000 cm⁻¹.", "The cells that have a spectrum have a mean density of 5.405 g/cm³.", "These cells' mean spectrum absorbs at the index's wavelength (α is about 30,000 cm⁻¹), so that figure is the real part."]}, "run_times": ["melt and quench on a learned NEP in LAMMPS, and an anneal on PET-MAD-S 1.6, 6 runs (100 atoms): 1,118 to 1,281 s each on 4 vCPUs (AMD EPYC).", "r²SCAN+rVV10 relaxation in our DFT code, 6 runs (100 atoms): 60 to 228 s each on 8 vCPUs (AMD EPYC).", "r²SCAN optical spectrum and HSE06 levels in our DFT code, 6 runs (100 atoms): 139 to 209 s each on 16 vCPUs (AMD EPYC, Intel Xeon)."]}